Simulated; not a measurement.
{"formula": "KZnP", "space_group": "P6_3/mmc", "property": "electronic permittivity and Born charges", "method": {"name": "HSE06 perturbation theory, with the ions held, on the structure from r²SCAN", "program": "dft", "known_error": "In our tests of HSE06 on 19 crystals without moments, the electronic permittivity was typically 2% from the measured one, and at worst 35% too low."}, "notes": ["Those differ slightly, which adds to the error of any difference between the runs, and can by itself fail a check.", "The indices and the reflectance, at normal incidence, hold well below the gap and above the vibrations, and the polarisability is by Clausius and Mossotti's relation. A single permittivity is a mean over directions, and the single index and the reflectance follow from the mean electronic permittivity. The principal indices are listed lowest first, and the birefringence is their spread.", "Tensors have x along a and y in the plane of a and b, and a Born tensor is that of the atom at its site's listed position, with a row for each direction of the field.", "The structure's stability wasn't tested in HSE06.", "The remaining notes are on the crystal's structure and ground state.", "The gap in r²SCAN is typically 20 to 30% too narrow, by our tests."], "caution": "Some of these results are doubtful; see the notes after them.", "structure": {"cell": {"a": 4.061, "c": 10.148}, "sites": [["K", "2a", 0, 0, 0], ["Zn", "2c", "1/3", "2/3", 0.25], ["P", "2d", "1/3", "2/3", 0.75]], "relaxed_in": "r²SCAN", "starting_structure": "a measured one from the Crystallography Open Database"}, "values": {"electronic_permittivity": 6.4, "refractive_index": 2.53, "principal_refractive_indices": [2.024, 2.747, 2.747], "birefringence": 0.723, "reflectance_below_the_gap": 0.188, "electronic_polarisability_Å3_per_formula_unit": 11.1, "electronic_permittivity_tensor": [[7.55, 0, 0], [0, 7.55, 0], [0, 0, 4.09]], "born_charges_e": [{"site": "K", "mean": 1.11, "tensor": [[0.96, 0, 0], [0, 0.96, 0], [0, 0, 1.4]]}, {"site": "Zn", "mean": 1.44, "tensor": [[2.15, 0, 0], [0, 2.15, 0], [0, 0, 0.01]]}, {"site": "P", "mean": -2.55, "tensor": [[-3.12, 0, 0], [0, -3.12, 0], [0, 0, -1.41]]}]}, "ground_state": {"method": "r²SCAN", "program": "dft", "energy_above_hull_meV_per_atom": 0, "magnetic_order": "none"}, "notes_on_the_results": {"notes": ["The field's first k-mesh was too coarse, so HSE06's response is from a finer one.", "Where the gap without exact exchange is narrow or closed, as it is here, HSE06's electronic permittivity can be far off."]}, "run_times": {"this_property": ["HSE06 single point (6 atoms, 81 k-points): 14 s on 16 vCPUs (Intel Xeon).", "HSE06 DFPT permittivity and Born charges with their ground state (6 atoms, 81 k-points): 6.2 min on 16 vCPUs (Intel Xeon).", "r²SCAN DFPT permittivity and Born charges with their ground state (6 atoms, 81 k-points): 52 s on 4 vCPUs (Intel Xeon).", "r²SCAN DFPT permittivity and Born charges with their ground state (6 atoms, 192 k-points, 1,350-point k-mesh for the density and further k-points of its own for the field's response): 2.3 min on 4 vCPUs (AMD EPYC).", "HSE06 DFPT permittivity and Born charges with their ground state (6 atoms, 324 k-points, further k-points of its own for the field's response): 3.2 min on 32 vCPUs (Intel Xeon).", "Together these used 3.6 vCPU-hours."]}}